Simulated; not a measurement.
{"formula": "USiO4", "space_group": "I4_1/amd", "property": "dielectric response", "method": {"name": "r²SCAN+U (U = 1 eV on uranium) finite displacements for the vibrations and the Born charges, by forces and Berry phases, and HSE06 perturbation theory for the electronic permittivity, at 0 K, in its magnetic order and averaged over that order's domains", "program": "dft", "known_error": "In our tests of this method on magnetic insulators in which HSE06 gave a value, most of them with a U, the electronic permittivity was typically 5% from the measured one (12 crystals, whose mean errors reached 10%), and the static one typically 7% (15, many measured at room temperature, whose mean errors reached 21%)."}, "notes": ["Perturbation theory here doesn't take r²SCAN with spin, so the electronic permittivity is HSE06's, on the same structure.", "The indices and the reflectance, at normal incidence, hold well below the gap and above the vibrations, and the polarisability is by Clausius and Mossotti's relation. A single permittivity is a mean over directions, and the single index and the reflectance follow from the mean electronic permittivity. The principal indices are listed lowest first, and the birefringence is their spread.", "Tensors have x along a and y in the plane of a and b, and a Born tensor is that of the atom at its site's listed position, with a row for each direction of the field.", "The listed frequencies are harmonic, at Γ and transverse, with each degenerate set given once. Stability away from Γ wasn't calculated.", "The values leave out spin–orbit coupling.", "The remaining notes are on the crystal's structure and ground state.", "The ground state's moments on uranium are the spins alone, without the orbital moments that spin–orbit coupling brings. The real moments on uranium, and their order, may be quite different, or they may vanish.", "In our tests on UO₂, CeO₂ and CeF₃, the gap in r²SCAN+U was about 1 to 3 eV too narrow (against the measured gaps in Chen and Kaltsoyannis, J. Phys. Chem. C 126, 11426, 2022; Lukens et al., Chemical Science, 2023; and Itoh et al., Journal of Luminescence, 2009).", "With spin–orbit coupling a gap in r²SCAN+U is usually too narrow, so it needn't be nearer the real one than the gap without.", "r²SCAN+U can choose the wrong magnetic order, or give one to a crystal that really has none."], "structure": {"origin_choice": 2, "cell": {"a": 6.989, "c": 6.286}, "sites": [["U", "4a", 0, 0.75, 0.125], ["Si", "4b", 0, 0.25, 0.375], ["O", "16h", 0, 0.0698, 0.209]], "relaxed_in": "r²SCAN+U (U = 1 eV on uranium)", "starting_structure": "a measured one from the Crystallography Open Database"}, "values": {"static_permittivity": 12.9, "electronic_permittivity": 3.81, "ionic_permittivity": 9.04, "refractive_index": 1.95, "principal_refractive_indices": [1.952, 1.952, 1.955], "birefringence": 0.004, "reflectance_below_the_gap": 0.104, "electronic_polarisability_Å3_per_formula_unit": 8.87, "static_permittivity_tensor": [[13.1, 0, 0], [0, 13.1, 0], [0, 0, 12.3]], "electronic_permittivity_tensor": [[3.81, 0, 0], [0, 3.81, 0], [0, 0, 3.82]], "born_charges_e": [{"site": "U", "mean": 5.37, "tensor": [[5.52, 0, 0], [0, 5.52, 0], [0, 0, 5.06]]}, {"site": "Si", "mean": 3.79, "tensor": [[3.4, 0, 0], [0, 3.4, 0], [0, 0, 4.56]]}, {"site": "O", "mean": -2.29, "tensor": [[-1.15, 0, 0], [0, -3.31, -0.37], [0, -0.27, -2.4]]}], "infrared_active_frequencies_cm-1": [212, 264, 286, 429, 548, 815, 899], "permittivity_that_each_adds": [4.35, 2.29, 0.74, 0.24, 0.19, 0.89, 0.34], "other_optical_frequencies_cm-1": [116, 116, 123, 184, 220, 258, 270, 306, 370, 414, 503, 527, 580, 851, 894, 900, 911], "highest_polar_longitudinal_frequency_cm-1": 1037}, "measured": ["Measured: refractive index 1.83 (coffinite, at 589 nm, average index, synthetic)."], "ground_state": {"method": "r²SCAN+U", "program": "dft", "energy_above_hull_meV_per_atom": 0, "magnetic_order": "antiferromagnetic"}, "notes_on_the_results": {"notes": ["Of the 9.04 that the ions add to the mean permittivity, 4.35 comes from the vibration at 212 cm⁻¹ (kinetic energy 58% O, 27% U and 15% Si), 2.29 from that at 264 cm⁻¹ (67% O and 26% U) and 0.89 from that at 815 cm⁻¹ (58% O and 42% Si). The polar vibrations' mean frequency, weighted by what each adds and taken over inverse squares, is 252 cm⁻¹.", "The lowest optical vibration's kinetic energy is 68% U and 24% O, and the highest one's 58% O and 42% Si.", "The structure's symmetry forbids piezoelectricity.", "For comparison, the crystal was relaxed again and calculated wholly in PBEsol, with a U of 4 eV on uranium. Its volume there is 0.2% larger. Its gap on the k-mesh is then 3.23 eV. That gives a mean electronic permittivity of 4.13 and a static one of 14.8, with the lowest vibration at 107 cm⁻¹. That relaxation, and any run in PBEsol with phonons or Berry phases, count in this record's times, but not in its values."]}, "run_times": {"this_property": ["r²SCAN+U finite-difference Γ-point phonons with their ground state (12 atoms, 108 k-points, spin-polarised): 32 min on 16 vCPUs (AMD EPYC).", "r²SCAN+U single point with Berry-phase polarisation, 9 runs (12 atoms, 5×5×5 k-mesh, spin-polarised): 1.7 to 2.4 min each on 4 vCPUs (AMD EPYC), summing to 20 min.", "r²SCAN+U single point with Berry-phase polarisation, 14 runs (12 atoms, 5×5×5 k-mesh, spin-polarised): 74 s to 2.6 min each on 16 vCPUs (AMD EPYC), summing to 23 min.", "HSE06 single point (12 atoms, 3×3×3 k-mesh, spin-polarised): 2.6 min on 16 vCPUs (AMD EPYC).", "HSE06 DFPT permittivity and Born charges with their ground state (12 atoms, 3×3×3 k-mesh, spin-polarised): 15 min on 16 vCPUs (AMD EPYC).", "PBEsol+U single point, 4 runs (12 atoms, spin-polarised): from 15 s (32 k-points, light settings) to 39 s (4×4×4 k-mesh) on 4 vCPUs (AMD EPYC), summing to 1.7 min.", "PBEsol+U single point (12 atoms, 4×4×4 k-mesh, spin-polarised): 42 s on 16 vCPUs (AMD EPYC).", "PBEsol+U search for the lowest filling of the orbitals, 2 runs (12 atoms, spin-polarised, light settings): 11 s (16 k-points) and 80 s (3×3×3 k-mesh) on 4 vCPUs (AMD EPYC).", "PBEsol+U relaxation, 2 runs (12 atoms, spin-polarised): 61 s (256 k-points, 2 steps) and 81 s (4×4×4 k-mesh, 11 steps) on 16 vCPUs (AMD EPYC).", "PBEsol+U single point with band energies, 4 runs (12 atoms, 256 k-points, spin-polarised): from 31 s (bands at 51 k-points) to 41 s (bands at 88 k-points) on 16 vCPUs (AMD EPYC), summing to 2.5 min.", "PBEsol+U DFPT Γ-point phonons, permittivity and Born charges with their ground state (12 atoms, 4×4×4 k-mesh, spin-polarised): 8.3 min on 16 vCPUs (AMD EPYC).", "Together these used 25 vCPU-hours."]}}